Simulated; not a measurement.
{"formula": "DyNiSb", "space_group": "F-43m", "property": "orbital make-up of the electronic states", "method": {"name": "r²SCAN, with Löwdin's projections of the states", "program": "our DFT code", "known_error": "In our tests on 61 crystals, our DFT code and VASP agreed within 0.05 eV on a centre and 1 point on a share nine times in ten, but another choice of orbitals often changes a share by 10 to 60% of itself, and typically moves a centre by 0.1 eV, or by 0.3 for an early metal's d and 0.7 for a metal's p."}, "notes": ["Our DFT code projects the states on free atoms' orbitals, made orthogonal by Löwdin's method, and our own script averages over energy, so counts and shares are approximate.", "A shell's centre is the mean energy of the middle 80% of its filled states, over all its element's atoms, and its marks are the means around their 10% and 90% points. Its count includes its share of the bonds, so a formally empty shell has one too.", "Energies are from the valence-band top, and states are counted down to −12 eV, or −17 for Dy 5d, Sb 5s and Sb 5p. A shell may have gaps between its marks, so its centre is a mean and needn't be a level. Weight in a distant band can pull a mark far out, and the centre too.", "The shares of the highest filled and the lowest empty state are means over any states that are degenerate with them. Those within 0.3 eV can differ, since a flatter band nearby can outweigh that state.", "The rest of the states lies in shells that aren't named, such as most elements' outer s, or in no orbital, as between the atoms. Most metals' empty p shells aren't projected on, so their neighbours' counts and shares take in part of that weight.", "The d shell of Dy is wide enough to take in part of the neighbours' states, so its weight in the filled states can be too high.", "These states are calculated without spin–orbit coupling, which would split Sb 5p.", "The remaining notes are on the crystal's structure and ground state.", "Dy is calculated as trivalent, with its 4f electrons held in the core, so their moment and levels are left out. Its PAW file is pslibrary's, regenerated with an added f projector that was set by agreement with VASP.", "The ground state's values with spin–orbit coupling are our DFT code's without it, plus the changes that VASP finds in r²SCAN, since our DFT code can't add it with our PAW files that hold 4f electrons in the core."], "caution": "The crystal's structure or ground state is in some doubt; see the notes after the results.", "values": {"filled_shells": {"Dy 5d": {"electrons_per_atom": 2.4, "centre_eV": -2.61, "lower_mark_eV": null, "upper_mark_eV": -0.8}, "Ni 3d": {"electrons_per_atom": 8.9, "centre_eV": -1.77, "lower_mark_eV": -3.0, "upper_mark_eV": -1.0}, "Sb 5s": {"electrons_per_atom": 1.5, "centre_eV": -9.91, "lower_mark_eV": -10.5, "upper_mark_eV": -7.9}, "Sb 5p": {"electrons_per_atom": 3.7, "centre_eV": -3.24, "lower_mark_eV": -4.9, "upper_mark_eV": -1.0}}, "shares_within_0.3_eV_of_the_valence_band_top_percent": {"Dy 5d": 60, "Sb 5p": 20, "Ni 3d": 13, "the rest": 7}, "shares_within_0.3_eV_of_the_conduction_band_bottom_percent": {"Dy 5d": 42, "Ni 3d": 39, "Sb 5p": 14, "the rest": 5}, "shares_of_the_highest_filled_state_percent": {"Dy 5d": 73, "Sb 5p": 15, "Ni 3d": 4, "the rest": 8}, "shares_of_the_lowest_empty_state_percent": {"Ni 3d": 45, "Dy 5d": 39, "Sb 5p": 12, "the rest": 3}}, "structure": {"cell": {"a": 6.309}, "sites": [["Dy", "4a", 0, 0, 0], ["Ni", "4c", 0.25, 0.25, 0.25], ["Sb", "4b", 0.5, 0.5, 0.5]], "relaxed_in": "r²SCAN", "starting_structure": "a measured one from the Crystallography Open Database"}, "ground_state": {"method": "r²SCAN", "program": "our DFT code", "energy_above_hull_meV_per_atom": 0, "magnetic_order_without_4f_moments": "none"}, "notes_on_the_results": {"notes": ["Part of Dy 5d lies far down, among the s bands, which pull its lower mark down to −7.4 eV, so that isn't given as a value.", "The remaining notes are on the crystal's structure and ground state.", "Learned potentials relaxed some other structures of this formula and put them higher, and DFT didn't calculate them, so one may still be lower.", "Without spin–orbit coupling, a narrow gap in r²SCAN of a compound of Sb, Te, Hg or Tl can be too wide as well as too narrow."]}, "run_times": {"this_property": ["Our DFT code, r²SCAN single point with density of states (3 atoms, 8×8×8 k-mesh, 15×15×15 k-mesh for the density of states): 8 s on 4 vCPUs (AMD EPYC)."]}}